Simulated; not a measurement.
{"guest": "Ga", "face": "RuAl(110)", "about": "Ga in place of Ru, from the face inwards. That bears on whether it gathers at the face of a growing film of RuAl, or is buried in it. The face was cut from the crystal with a = 2.99 Å, with Al and Ru outermost. In r²SCAN+rVV10 a thinner clean slab has a lower magnetic state, which isn't used.", "method": "Plane-wave PAW DFT in VASP 6.6.1, with its usual datasets at 450 eV. rev-vdW-DF2 made the structures, from the proposals of the learned potential PET-MAD. RPBE, BEEF-vdW and r²SCAN+rVV10 are single points on those, with all lengths scaled to each one's own lattice. The face is an ideal one, in a small cell with no other defect, and energies are electronic unless they say otherwise. The slab is Al36Ru36, 10.6 Å thick with its lowest 24 atoms held, in a cell of 0.76 nm² by 24.1 Å. Its k-mesh is 3×3 for structures and 4×4 shifted for energies, which are extrapolated from a Gaussian smearing of 0.2 eV, and have a dipole correction. The slab's runs have no spin, and each state was tested for a magnet from one start in rev-vdW-DF2. Against rev-vdW-DF2's, lengths are +1.0% in RPBE, +0.6% in BEEF-vdW, -0.4% in r²SCAN+rVV10. The guest is counted from GaH3 less 3/2 H2, in the gas, and the atom that it replaces from solid Ru, which needn't be in equilibrium with this compound.", "search": "One Ru atom was replaced in each of 3 of its planes. At each site, PET-MAD relaxed 32 starts up to 1.5 Å off the site, and DFT the lowest one or two that stayed within 2.4 Å of it and left the other atoms on theirs. Any structure in which whole planes of the film had slid was set aside, even if lower, since these values are for the unfaulted film. The guest may be lower between the atoms, on top of the face, or where a neighbour has filled the site, none of which is sought here, and nor is any barrier.", "known_errors": ["Our check against measurements, mostly quoted ones, had only lone atoms in pure metals, with no halogen and only two on a lattice site. It added the interstitials' zero-point energies. For the deepest H's energy against the enthalpy of solution in the bulk, in 14 cases (H), rev-vdW-DF2 was off by a mean 0.11 eV (24% of their mean size), and by 21% in the changes between them, which met our mark. The first figure is 42% in RPBE, 52% in BEEF-vdW and 23% in r²SCAN+rVV10. For the face's state against the deepest, beside the enthalpy of segregation, in 15 cases (C, S, Si and H), rev-vdW-DF2 was off by a mean 0.29 eV (23% of their mean size), and by 56% in the changes between them, which missed our mark. The first figure is 25% in RPBE, 25% in BEEF-vdW and 30% in r²SCAN+rVV10. Those on a lattice site were off by 0.70 eV (50%) and 0.75 eV (79%), against measurements that we had marked beforehand as weak.", "In random samples, the differences between a case's states and tops moved by a mean 0.01 eV (1% of their mean size) and at most 0.10 eV, in 174 cases, with two more k-points each way in rev-vdW-DF2. Lone atoms' formation energies then moved by a mean 0.01 eV (1% of their mean size) and at most 0.14 eV, in 171 cases. The Bader charges' grid wasn't tested.", "Our DFT code, a second code with its own datasets, differed on the energies between states and tops by a mean 0.02 eV (1% of their mean size) and at most 0.14 eV, in 122 cases, and in r²SCAN+rVV10 by a mean 0.02 eV (1% of their mean size) and at most 0.15 eV, in 122 cases. It didn't repeat the formation energies.", "On lattice sites, a larger slab moved those differences in rev-vdW-DF2 by a mean 0.11 eV (13% of their mean size) and at most 0.53 eV, in 18 cases, and the formation energies by a mean 0.09 eV (5% of their mean size) and at most 0.59 eV, in 20 cases.", "Between the atoms, a larger slab moved those differences in rev-vdW-DF2 by a mean 0.08 eV (4% of their mean size) and at most 0.37 eV, in 9 cases, and the formation energies by a mean 0.05 eV (4% of their mean size) and at most 0.20 eV, in 9 cases.", "With three times the starts, on the same potential, 1 of 119 states and 1 of 15 tops were new or over 0.05 eV lower."], "sites": [{"site_under_the_outermost_atoms_Å": 0.0, "the_guest_lies": "in the site", "formation_energy_eV": {"rev-vdW-DF2": -2.47, "RPBE": -2.0, "BEEF-vdW": -2.16, "r²SCAN+rVV10": -2.57, "range": "0.57 eV, 25% of their mean size", "signs": "agree"}, "energy_over_that_at_4.2_Å_eV": {"rev-vdW-DF2": -1.57, "RPBE": -1.44, "BEEF-vdW": -1.44, "r²SCAN+rVV10": -1.47, "range": "0.13 eV, 9% of their mean size", "signs": "agree"}, "in_rev-vdW-DF2": {"move_off_the_site_Å": 0.34, "height_over_the_clean_face's_outermost_atoms_Å": 0.32, "nearest_neighbours_Å": {"Al": [2.7, 2.7, 2.73, 2.73, 2.9, 2.9], "Ru": [2.86, 2.86, 3.2, 3.2]}, "bader_charge_e": -0.38, "largest_move_of_a_film_atom_Å": 0.16, "it_and_its_neighbours_Å": "Ga 0.00 0.00 0.32; Al 1.54 2.19 -0.02; Al -1.54 -2.18 -0.02; Al 2.62 -0.69 -0.01; Al -2.62 0.69 -0.01; Ru -0.97 2.67 0.03; Ru 0.97 -2.68 0.03; Al -0.51 1.43 -2.15; Al 0.51 -1.43 -2.15; Ru -1.98 -0.70 -2.09; Ru 1.98 0.70 -2.09"}}, {"site_under_the_outermost_atoms_Å": 2.1, "the_guest_lies": "in the site", "formation_energy_eV": {"rev-vdW-DF2": -1.4, "RPBE": -0.94, "BEEF-vdW": -1.1, "r²SCAN+rVV10": -1.44, "range": "0.50 eV, 41% of their mean size", "signs": "agree"}, "energy_over_that_at_4.2_Å_eV": {"rev-vdW-DF2": -0.49, "RPBE": -0.38, "BEEF-vdW": -0.38, "r²SCAN+rVV10": -0.34, "range": "0.15 eV, 38% of their mean size", "signs": "agree"}, "in_rev-vdW-DF2": {"move_off_the_site_Å": 0.15, "height_over_the_clean_face's_outermost_atoms_Å": -1.96, "nearest_neighbours_Å": {"Ru": [2.64, 2.64, 2.9, 2.9, 3.06, 3.06], "Al": [2.68, 2.68, 2.72, 2.72, 2.79, 2.79, 2.81, 2.81]}, "bader_charge_e": -0.19, "largest_move_of_a_film_atom_Å": 0.34, "it_and_its_neighbours_Å": "Ga 0.00 0.00 -1.96; Ru -1.79 -0.61 -0.13; Ru 1.79 0.61 -0.13; Al -1.53 -2.20 -2.12; Al 1.53 2.20 -2.11; Al -2.61 0.75 -2.12; Al 2.61 -0.75 -2.12; Al -0.51 1.45 -4.29; Al 0.51 -1.45 -4.29; Al 0.54 -1.62 0.27; Al -0.54 1.62 0.27; Ru 0.97 -2.73 -2.10; Ru -0.97 2.73 -2.10; Ru 1.97 0.69 -4.20; Ru -1.97 -0.69 -4.20"}}, {"site_under_the_outermost_atoms_Å": 4.2, "the_guest_lies": "in the site", "formation_energy_eV": {"rev-vdW-DF2": -0.91, "RPBE": -0.56, "BEEF-vdW": -0.72, "r²SCAN+rVV10": -1.1, "range": "0.54 eV, 66% of their mean size", "signs": "agree"}, "in_rev-vdW-DF2": {"move_off_the_site_Å": 0.08, "height_over_the_clean_face's_outermost_atoms_Å": -4.15, "nearest_neighbours_Å": {"Al": [2.69, 2.69, 2.69, 2.69, 2.72, 2.72, 2.74, 2.74], "Ru": [2.83, 2.83, 2.93, 2.93, 2.98, 2.98]}, "bader_charge_e": -0.47, "largest_move_of_a_film_atom_Å": 0.17, "it_and_its_neighbours_Å": "Ga 0.00 0.00 -4.15; Al -1.53 -2.21 -4.21; Al 1.53 2.21 -4.21; Al 0.53 -1.50 -1.98; Al -0.53 1.50 -1.98; Al -2.61 0.75 -4.22; Al 2.61 -0.75 -4.22; Al 0.52 -1.46 -6.41; Al -0.52 1.46 -6.41; Ru -1.92 -0.67 -2.18; Ru 1.92 0.67 -2.18; Ru 0.98 -2.76 -4.20; Ru -0.98 2.76 -4.20; Ru -1.95 -0.69 -6.29; Ru 1.95 0.69 -6.29"}}], "run_times": ["rev-vdW-DF2 single points on a crystal at several volumes in VASP, 2 runs (2 atoms): 370 to 379 s each on 16 vCPUs (AMD EPYC).", "RPBE single points on a crystal at several volumes in VASP, 2 runs (2 atoms): 29 to 45 s each on 16 vCPUs (AMD EPYC).", "BEEF-vdW single points on a crystal at several volumes in VASP, 2 runs (2 atoms): 378 to 384 s each on 16 vCPUs (AMD EPYC).", "r²SCAN+rVV10 single points on a crystal at several volumes in VASP, 2 runs (2 atoms): 96 to 132 s each on 16 vCPUs (AMD EPYC).", "a search with the learned potential PET-MAD, 4 runs (72 atoms): 29 to 62 s each on 16 vCPUs (AMD EPYC, Intel Xeon).", "rev-vdW-DF2 relaxation of a slab in VASP, with the learned potential PET-MAD choosing the steps, 5 runs (72 atoms): 670 to 1,157 s each on 16 vCPUs (AMD EPYC, Intel Xeon).", "rev-vdW-DF2 single point on a slab in VASP, with Bader's charges by critic2, 4 runs (72 atoms): 677 to 980 s each on 16 vCPUs (AMD EPYC, Intel Xeon).", "RPBE, BEEF-vdW and r²SCAN+rVV10 single points on a slab in VASP, 4 runs (72 atoms): 3,577 to 5,372 s each on 16 vCPUs (AMD EPYC, Intel Xeon).", "rev-vdW-DF2 test for spin in VASP, 4 runs (72 atoms): 1,935 to 2,794 s each on 16 vCPUs (AMD EPYC, Intel Xeon).", "rev-vdW-DF2 relaxation of a molecule, and its single points in four functionals, in VASP, 2 runs (2 to 4 atoms): 132 to 321 s each on 16 vCPUs (AMD EPYC)."]}